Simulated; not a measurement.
{"material": "amorphous Sr₀.₆Zn₀.₄O₁ on monolayer MoSe₂", "family": "amorphous insulators on monolayer channels", "design": {"channel": "MoSe2", "host": "Sr", "guest": "Zn", "share": 0.4, "nitrogen": 0}, "what": "one periodic stack of amorphous Sr₀.₆Zn₀.₄O₁ and monolayer MoSe₂, with two interfaces", "formula": "Mo12Sr40Zn27H8O71Se24", "method": "A stack is periodic, with one perfect trigonal prismatic sheet of 12 formula units between the two faces of a film of the insulator. The film was melted and quenched alone by the learned potential PET-MAD, with every mass set to 25 u, and four hydrogens on each face, which extra anions balance (two H₂O in an oxide). Restraints kept it within 21 Å, the anions apart, and each hydrogen on an anion near its face. That potential, with D3's dispersion, laid the sheet on the film and set the stack's height. Then r²SCAN+rVV10 relaxed its atoms for up to about eight steps at Γ, and r²SCAN at one other k-point lined up the sheet and the film's middle by the potentials at their atoms. The insulator's edges are medians over 6 cells of the glass alone, which PET-MAD quenched and r²SCAN relaxed. They are from PBE0 with 1/ε∞ of exact exchange, in one snapshot of PET-MAD's zero-point and 300 K vibrations. The sheet is cut from the 2H crystal, as r²SCAN+rVV10 relaxes that. Its edges are the free sheet's in HSE06, each moved as spin–orbit coupling moves r²SCAN's. The code is our DFT code, but for the crystal, the spin–orbit shifts and the glass's ε∞, which are VASP's.", "check_against_measurements": {"summary": "This method failed its check, against 20 barriers for holes by photoemission on MoS₂ and WS₂ of one or more layers. A change of insulator was 1.31 eV off (root mean square), where 0.5 was allowed and predicting no change gives 1.28. The values were 1.0 eV off, and the worst, one each of TiO₂ and ZnO, 2.5 eV. Three changes of channel on silica were 0.95 eV off, against 0.57. Six conduction edges by internal photoemission were from 0.4 eV too low to 1.4 eV too high. These figures are from before hydrogen was tethered to the anions in the melt. The channel's gap, which the barrier for electrons subtracts, is unchecked, as are the density, the permittivity and the bonds.", "properties": {}}, "caveats": ["The barriers rest on the dipoles of the film's faces, which the potential and the assumed amount of hydrogen set, and the standard errors leave that out. The potential feels no long-range field, and nothing keeps a film unpolarised. So a stack's barriers are for the film's middle, between faces whose own can differ by 2 eV. An insulator that is grown on a sheet may meet it quite differently, and its screening of the sheet's gap isn't included.", "A stack has a gap if r²SCAN gives it over 0.3 eV at its one k-point. The others are averaged in, and the mean is unsound if they are the majority.", "By our own rule, a cell is partly crystallised if its cations' strongest Bragg peak is over half a perfect crystal's. Glassy ones have 0.15 to 0.4 of it, and some lie between.", "The hybrid's gaps of these glasses can miss those of real films by about 2 eV either way. Silica's is 9.9 eV against a measured 8.9 (Afanas'ev and Stesmans, 2000).", "The quick quench leaves defects in some films, such as molecules of water, or silicon with under four anions."], "this_stack": {"electron_barrier_ev": 2.172, "hole_barrier_ev": 0.14, "r2scan_gap_at_one_k_point_ev": 0.467}, "mean_of_all_stacks": {"electron_barrier_ev": null, "hole_barrier_ev": null, "percent_with_a_gap": 25.0}, "partly_crystallised": false, "strongest_bragg_peak_of_the_cations": 0.197, "closest_pair_across_without_hydrogen": {"atoms": "Se–O", "angstrom": 2.7}, "hydrogens_on_no_anion": 0, "oxygens_with_two_or_more_hydrogens": 0, "quench_ps": 15.9, "structure_from_learned_potential": {"lattice_angstrom": [[11.46, 0.0, 0.0], [-5.73, 9.924, 0.0], [0.0, 0.0, 26.958]], "sites_fractional": [["Mo", 0.1754, 0.6586, 0.0541], ["Se", 0.8391, 0.3246, 0.9915], ["Se", 0.8392, 0.3246, 0.1151], ["Mo", 0.3423, 0.9929, 0.0535], ["Se", 0.0081, 0.6556, 0.9936], ["Se", 0.0047, 0.6576, 0.1139], ["Mo", 0.1728, 0.1595, 0.0538], ["Se", 0.8388, 0.8253, 0.9925], ["Se", 0.84, 0.8259, 0.115], ["Mo", 0.3409, 0.4922, 0.054], ["Se", 0.0073, 0.1594, 0.9916], ["Se", 0.0063, 0.1595, 0.1148], ["Mo", 0.5074, 0.8248, 0.0529], ["Se", 0.1743, 0.4919, 0.9925], ["Se", 0.1721, 0.4902, 0.1148], ["Mo", 0.5061, 0.3247, 0.0538], ["Se", 0.1737, 0.9919, 0.9929], ["Se", 0.1743, 0.9925, 0.1145], ["Mo", 0.6727, 0.6591, 0.0538], ["Se", 0.3397, 0.3255, 0.9923], ["Se", 0.3396, 0.3251, 0.1153], ["Mo", 0.8414, 0.9931, 0.0532], ["Se", 0.5058, 0.6571, 0.9919], ["Se", 0.507, 0.6595, 0.115], ["Mo", 0.6733, 0.159, 0.0533], ["Se", 0.3403, 0.825, 0.9919], ["Se", 0.3422, 0.8265, 0.1145], ["Mo", 0.8382, 0.4892, 0.0535], ["Se", 0.5073, 0.1591, 0.9919], ["Se", 0.507, 0.1587, 0.1151], ["Mo", 0.006, 0.8251, 0.0536], ["Se", 0.6731, 0.4924, 0.9926], ["Se", 0.6727, 0.4919, 0.1152], ["Mo", 0.005, 0.3244, 0.0531], ["Se", 0.6743, 0.9926, 0.9915], ["Se", 0.6749, 0.9916, 0.1131], ["O", 0.3314, 0.4876, 0.6196], ["Sr", 0.2637, 0.326, 0.7916], ["O", 0.5136, 0.1393, 0.3398], ["O", 0.2799, 0.9183, 0.2729], ["Sr", 0.5361, 0.0796, 0.4893], ["Sr", 0.6988, 0.6088, 0.8614], ["O", 0.9463, 0.2699, 0.7519], ["O", 0.7825, 0.6965, 0.7758], ["Zn", 0.8897, 0.0031, 0.5937], ["O", 0.3182, 0.1426, 0.8209], ["Sr", 0.4575, 0.1685, 0.6892], ["Sr", 0.4609, 0.9131, 0.622], ["O", 0.6407, 0.0845, 0.691], ["Zn", 0.0852, 0.3634, 0.8747], ["Zn", 0.15, 0.9055, 0.573], ["Zn", 0.6198, 0.8831, 0.5288], ["Sr", 0.3844, 0.7999, 0.2405], ["Sr", 0.9968, 0.0555, 0.3664], ["O", 0.963, 0.0314, 0.7502], ["Sr", 0.5328, 0.6478, 0.7576], ["Sr", 0.1991, 0.7983, 0.3522], ["Sr", 0.2071, 0.7791, 0.4837], ["O", 0.5443, 0.4247, 0.6686], ["O", 0.4338, 0.8312, 0.537], ["O", 0.0171, 0.652, 0.4304], ["O", 0.9608, 0.7291, 0.3063], ["Sr", 0.7425, 0.9456, 0.6897], ["O", 0.7435, 0.0907, 0.8406], ["Zn", 0.1634, 0.1806, 0.2618], ["Zn", 0.7881, 0.6457, 0.2781], ["O", 0.1004, 0.8505, 0.8126], ["Sr", 0.6065, 0.9822, 0.3658], ["O", 0.5155, 0.4475, 0.7923], ["O", 0.4473, 0.2297, 0.4404], ["O", 0.6325, 0.726, 0.5087], ["Sr", 0.3239, 0.2937, 0.3697], ["O", 0.3493, 0.2442, 0.2738], ["O", 0.616, 0.3568, 0.8775], ["Sr", 0.7984, 0.3247, 0.8461], ["Sr", 0.8872, 0.7278, 0.3946], ["Sr", 0.7174, 0.483, 0.7352], ["Sr", 0.0203, 0.4504, 0.4028], ["O", 0.9382, 0.7322, 0.8938], ["O", 0.9863, 0.4344, 0.8997], ["Zn", 0.3649, 0.404, 0.6808], ["Zn", 0.9668, 0.7164, 0.7711], ["O", 0.7764, 0.2865, 0.4598], ["Zn", 0.5936, 0.7228, 0.3177], ["O", 0.3858, 0.9126, 0.4205], ["Sr", 0.5849, 0.6357, 0.6083], ["O", 0.0278, 0.0299, 0.2332], ["Zn", 0.8381, 0.8782, 0.7862], ["O", 0.2109, 0.0409, 0.3688], ["Zn", 0.9334, 0.2391, 0.3087], ["Sr", 0.9616, 0.5148, 0.2745], ["O", 0.2638, 0.9786, 0.6329], ["Zn", 0.7455, 0.8591, 0.4487], ["O", 0.0685, 0.2014, 0.8508], ["O", 0.0402, 0.7261, 0.5507], ["O", 0.5024, 0.5138, 0.3297], ["O", 0.524, 0.7602, 0.6685], ["Zn", 0.7711, 0.2477, 0.7253], ["O", 0.1388, 0.6709, 0.2154], ["Zn", 0.2176, 0.4024, 0.4619], ["Sr", 0.5206, 0.4361, 0.4953], ["Sr", 0.0426, 0.9543, 0.6756], ["O", 0.5598, 0.7138, 0.8618], ["Sr", 0.1905, 0.5324, 0.561], ["Sr", 0.8673, 0.4986, 0.5022], ["O", 0.3562, 0.5592, 0.2279], ["Zn", 0.3367, 0.6202, 0.668], ["O", 0.0942, 0.2474, 0.4209], ["O", 0.7019, 0.5346, 0.4327], ["O", 0.6658, 0.9716, 0.4574], ["O", 0.1469, 0.303, 0.5225], ["O", 0.9341, 0.9225, 0.4529], ["O", 0.8966, 0.2765, 0.2375], ["O", 0.7165, 0.5256, 0.5661], ["Sr", 0.8611, 0.7771, 0.535], ["O", 0.7566, 0.0361, 0.5636], ["Sr", 0.9452, 0.5889, 0.6247], ["Sr", 0.6731, 0.3343, 0.3911], ["Sr", 0.1658, 0.1066, 0.4824], ["Sr", 0.0932, 0.6571, 0.8634], ["O", 0.4557, 0.7705, 0.3225], ["O", 0.1188, 0.2719, 0.3126], ["O", 0.5608, 0.1802, 0.6011], ["Sr", 0.0981, 0.0007, 0.8716], ["Sr", 0.0825, 0.8573, 0.2308], ["Sr", 0.0712, 0.5089, 0.7355], ["O", 0.4066, 0.2967, 0.5676], ["O", 0.2078, 0.6733, 0.6498], ["Zn", 0.5849, 0.3695, 0.6017], ["O", 0.301, 0.5011, 0.7262], ["O", 0.6661, 0.8813, 0.7734], ["Zn", 0.3829, 0.1219, 0.5744], ["O", 0.1317, 0.5759, 0.3339], ["Sr", 0.1883, 0.2468, 0.6], ["Zn", 0.6679, 0.9006, 0.85], ["O", 0.3998, 0.486, 0.4317], ["Zn", 0.5035, 0.2828, 0.8152], ["O", 0.8175, 0.8266, 0.6263], ["Zn", 0.3801, 0.6568, 0.8563], ["O", 0.9529, 0.4198, 0.5676], ["O", 0.8485, 0.4065, 0.6842], ["O", 0.6706, 0.7643, 0.3869], ["O", 0.3667, 0.8265, 0.8505], ["Zn", 0.3465, 0.088, 0.3005], ["Sr", 0.6663, 0.2308, 0.2673], ["O", 0.9279, 0.5382, 0.7955], ["O", 0.8549, 0.9187, 0.862], ["O", 0.7215, 0.4644, 0.2588], ["O", 0.9545, 0.1411, 0.6461], ["O", 0.6919, 0.7308, 0.2588], ["O", 0.3398, 0.9472, 0.731], ["Sr", 0.5124, 0.4648, 0.2419], ["Sr", 0.8997, 0.1831, 0.4902], ["O", 0.5974, 0.0112, 0.2246], ["O", 0.841, 0.3276, 0.3361], ["Sr", 0.7986, 0.9713, 0.2377], ["O", 0.6252, 0.2493, 0.7703], ["Zn", 0.0422, 0.2022, 0.7093], ["Sr", 0.4418, 0.7189, 0.4465], ["O", 0.0521, 0.009, 0.5665], ["Zn", 0.2592, 0.9825, 0.7846], ["O", 0.0201, 0.7407, 0.7011], ["Sr", 0.801, 0.2342, 0.616], ["O", 0.2223, 0.2198, 0.6975], ["O", 0.2082, 0.5664, 0.4702], ["Zn", 0.3796, 0.0706, 0.3994], ["Zn", 0.2102, 0.8199, 0.6854], ["O", 0.8126, 0.0472, 0.3205], ["Zn", 0.5758, 0.5652, 0.3958], ["Sr", 0.2873, 0.5189, 0.3136], ["O", 0.2243, 0.5129, 0.8342], ["Sr", 0.5428, 0.9995, 0.7782], ["Zn", 0.9138, 0.1388, 0.8046], ["O", 0.2917, 0.0033, 0.521], ["H", 0.9537, 0.2795, 0.2109], ["H", 0.1293, 0.6201, 0.1859], ["H", 0.2921, 0.5186, 0.2015], ["H", 0.6013, 0.034, 0.19], ["H", 0.4046, 0.8782, 0.8803], ["H", 0.9185, 0.7304, 0.9284], ["H", 0.566, 0.311, 0.9068], ["H", 0.884, 0.011, 0.872]]}, "structure_after_r2scan": {"lattice_angstrom": [[11.46, 0.0, 0.0], [-5.73, 9.924, 0.0], [0.0, 0.0, 26.958]], "sites_fractional": [["Mo", 0.1295, 0.5582, 0.0502], ["Se", 0.7974, 0.226, 0.9879], ["Se", 0.7971, 0.2239, 0.1124], ["Mo", 0.2985, 0.8918, 0.0502], ["Se", 0.9627, 0.555, 0.9884], ["Se", 0.9624, 0.5567, 0.1124], ["Mo", 0.1297, 0.06, 0.0511], ["Se", 0.7936, 0.7231, 0.9901], ["Se", 0.7973, 0.7261, 0.1131], ["Mo", 0.2972, 0.391, 0.0514], ["Se", 0.9636, 0.0587, 0.9885], ["Se", 0.9625, 0.059, 0.1124], ["Mo", 0.4647, 0.7239, 0.0496], ["Se", 0.1312, 0.3921, 0.9891], ["Se", 0.129, 0.3915, 0.1124], ["Mo", 0.4614, 0.2231, 0.0515], ["Se", 0.1309, 0.8926, 0.99], ["Se", 0.1308, 0.8918, 0.1115], ["Mo", 0.6292, 0.5579, 0.0518], ["Se", 0.2968, 0.2252, 0.9892], ["Se", 0.2956, 0.2244, 0.1136], ["Mo", 0.7971, 0.8924, 0.0503], ["Se", 0.4636, 0.5561, 0.9887], ["Se", 0.4636, 0.5589, 0.1127], ["Mo", 0.6307, 0.0583, 0.0504], ["Se", 0.2968, 0.7241, 0.988], ["Se", 0.2998, 0.7255, 0.111], ["Mo", 0.7979, 0.3906, 0.051], ["Se", 0.4645, 0.0594, 0.9886], ["Se", 0.4628, 0.0568, 0.1123], ["Mo", 0.9622, 0.723, 0.0511], ["Se", 0.6294, 0.3907, 0.9915], ["Se", 0.6295, 0.3899, 0.1133], ["Mo", 0.963, 0.2249, 0.0501], ["Se", 0.6311, 0.8923, 0.988], ["Se", 0.63, 0.8904, 0.1118], ["O", 0.3376, 0.5098, 0.6211], ["Sr", 0.2762, 0.3511, 0.795], ["O", 0.5237, 0.1654, 0.3399], ["O", 0.2915, 0.947, 0.2731], ["Sr", 0.5415, 0.1029, 0.4897], ["Sr", 0.7218, 0.6406, 0.8619], ["O", 0.9565, 0.2941, 0.7548], ["O", 0.7982, 0.717, 0.7766], ["Zn", 0.9001, 0.0311, 0.5948], ["O", 0.332, 0.1667, 0.8239], ["Sr", 0.4675, 0.1923, 0.6905], ["Sr", 0.4697, 0.937, 0.6226], ["O", 0.6497, 0.1049, 0.6925], ["Zn", 0.0977, 0.377, 0.8802], ["Zn", 0.1588, 0.9295, 0.5738], ["Zn", 0.6332, 0.9121, 0.53], ["Sr", 0.3928, 0.8306, 0.238], ["Sr", 0.0056, 0.0848, 0.3681], ["O", 0.9673, 0.0523, 0.751], ["Sr", 0.5456, 0.6643, 0.7518], ["Sr", 0.2078, 0.8259, 0.353], ["Sr", 0.2151, 0.805, 0.4842], ["O", 0.5547, 0.4547, 0.671], ["O", 0.4459, 0.8616, 0.5367], ["O", 0.0302, 0.6831, 0.4282], ["O", 0.9678, 0.7559, 0.3061], ["Sr", 0.7521, 0.9686, 0.6916], ["O", 0.7567, 0.1099, 0.8422], ["Zn", 0.172, 0.2125, 0.2617], ["Zn", 0.7964, 0.6707, 0.2762], ["O", 0.1189, 0.8713, 0.8141], ["Sr", 0.6109, 0.0029, 0.3663], ["O", 0.5279, 0.474, 0.7949], ["O", 0.455, 0.2564, 0.4406], ["O", 0.6406, 0.7518, 0.5096], ["Sr", 0.3318, 0.3223, 0.3711], ["O", 0.3574, 0.272, 0.2737], ["O", 0.6416, 0.3896, 0.8754], ["Sr", 0.817, 0.3467, 0.8436], ["Sr", 0.8943, 0.7546, 0.3943], ["Sr", 0.7291, 0.5037, 0.7367], ["Sr", 0.0302, 0.4789, 0.4024], ["O", 0.9644, 0.7445, 0.8958], ["O", 0.9967, 0.4509, 0.9034], ["Zn", 0.3706, 0.4256, 0.6818], ["Zn", 0.9831, 0.7401, 0.7719], ["O", 0.7894, 0.3172, 0.4589], ["Zn", 0.6039, 0.7488, 0.3175], ["O", 0.3941, 0.9377, 0.4205], ["Sr", 0.5929, 0.6595, 0.6082], ["O", 0.038, 0.0673, 0.2286], ["Zn", 0.8467, 0.897, 0.7874], ["O", 0.2208, 0.0694, 0.3674], ["Zn", 0.9439, 0.2703, 0.3091], ["Sr", 0.9731, 0.5458, 0.2732], ["O", 0.272, 0.0024, 0.6338], ["Zn", 0.7552, 0.8877, 0.449], ["O", 0.0778, 0.2157, 0.854], ["O", 0.0465, 0.7507, 0.5503], ["O", 0.5126, 0.5415, 0.3299], ["O", 0.534, 0.7838, 0.6687], ["Zn", 0.7808, 0.2677, 0.7261], ["O", 0.141, 0.7105, 0.2102], ["Zn", 0.2258, 0.4284, 0.464], ["Sr", 0.5299, 0.4605, 0.4957], ["Sr", 0.0524, 0.9785, 0.6762], ["O", 0.5851, 0.7453, 0.8809], ["Sr", 0.1932, 0.554, 0.5632], ["Sr", 0.8766, 0.5273, 0.502], ["O", 0.3589, 0.586, 0.2254], ["Zn", 0.3457, 0.6441, 0.6691], ["O", 0.1048, 0.2732, 0.4222], ["O", 0.7115, 0.5618, 0.4333], ["O", 0.6755, 0.9994, 0.4582], ["O", 0.1517, 0.327, 0.5242], ["O", 0.9433, 0.948, 0.4526], ["O", 0.9115, 0.3083, 0.2367], ["O", 0.7253, 0.5518, 0.5672], ["Sr", 0.8699, 0.8053, 0.5355], ["O", 0.7684, 0.0655, 0.5642], ["Sr", 0.9446, 0.6134, 0.6238], ["Sr", 0.6818, 0.3606, 0.3914], ["Sr", 0.1741, 0.1326, 0.4839], ["Sr", 0.1189, 0.6741, 0.8596], ["O", 0.4679, 0.8001, 0.3179], ["O", 0.1288, 0.3015, 0.3134], ["O", 0.5684, 0.2055, 0.6037], ["Sr", 0.1139, 0.0155, 0.8744], ["Sr", 0.0929, 0.8926, 0.2338], ["Sr", 0.076, 0.5304, 0.7291], ["O", 0.4164, 0.323, 0.5686], ["O", 0.2158, 0.6959, 0.6505], ["Zn", 0.5938, 0.3948, 0.6032], ["O", 0.3082, 0.5242, 0.7282], ["O", 0.6688, 0.89, 0.778], ["Zn", 0.391, 0.1468, 0.5757], ["O", 0.1425, 0.6053, 0.3325], ["Sr", 0.1972, 0.2702, 0.6011], ["Zn", 0.6819, 0.9214, 0.8543], ["O", 0.4081, 0.5129, 0.4327], ["Zn", 0.5177, 0.3084, 0.8164], ["O", 0.8271, 0.8534, 0.6271], ["Zn", 0.4074, 0.673, 0.8656], ["O", 0.9565, 0.4457, 0.5682], ["O", 0.8552, 0.4273, 0.6843], ["O", 0.6749, 0.7918, 0.3873], ["O", 0.3873, 0.841, 0.8518], ["Zn", 0.3558, 0.1168, 0.3017], ["Sr", 0.6769, 0.2564, 0.2679], ["O", 0.9476, 0.5603, 0.7945], ["O", 0.872, 0.9346, 0.8628], ["O", 0.73, 0.4899, 0.2551], ["O", 0.9638, 0.1671, 0.6481], ["O", 0.6999, 0.7567, 0.2573], ["O", 0.3517, 0.9712, 0.7318], ["Sr", 0.5198, 0.4916, 0.2427], ["Sr", 0.9071, 0.2103, 0.4908], ["O", 0.612, 0.0392, 0.2202], ["O", 0.8515, 0.3612, 0.3347], ["Sr", 0.8055, 0.9982, 0.2394], ["O", 0.636, 0.2707, 0.7713], ["Zn", 0.0522, 0.2269, 0.7114], ["Sr", 0.4506, 0.7435, 0.4512], ["O", 0.0606, 0.0338, 0.5671], ["Zn", 0.2729, 0.0103, 0.7851], ["O", 0.0292, 0.7632, 0.7011], ["Sr", 0.8077, 0.2582, 0.6167], ["O", 0.231, 0.2413, 0.6997], ["O", 0.2131, 0.5911, 0.4721], ["Zn", 0.388, 0.097, 0.3998], ["Zn", 0.2197, 0.8443, 0.6858], ["O", 0.8217, 0.0784, 0.3209], ["Zn", 0.5842, 0.593, 0.3969], ["Sr", 0.2997, 0.5507, 0.313], ["O", 0.2489, 0.5294, 0.8461], ["Sr", 0.5528, 0.0179, 0.78], ["Zn", 0.9264, 0.1582, 0.8058], ["O", 0.3003, 0.029, 0.5219], ["H", 0.972, 0.3045, 0.2129], ["H", 0.1223, 0.6471, 0.1838], ["H", 0.2911, 0.5395, 0.2003], ["H", 0.6192, 0.0691, 0.1863], ["H", 0.4236, 0.8986, 0.8805], ["H", 0.945, 0.7091, 0.929], ["H", 0.5952, 0.3483, 0.9057], ["H", 0.9052, 0.0288, 0.8714]]}, "definitions": "The barrier for holes is the channel's valence edge less the insulator's, and that for electrons is the insulator's conduction edge less the channel's. By our own rule, the glass's valence edge passes over one filled level for every 20 anions, which in oxides usually puts it 0.2 to 0.7 eV under the highest, and with nitrogen can put it further. Its conduction edge passes over up to as many empty levels that are spread over fewer than ten atoms.", "notes_on_the_results": {"why_null": "Most of this design's stacks have no gap, so charge can cross their interfaces and pin the line-up. The mean barriers are left null, as are those of each stack with no gap."}, "run_times": ["r²SCAN and HSE06 on the channel in our DFT code, 2 runs (3 to 12 atoms): 10 to 58 s each on 16 vCPUs (AMD EPYC).", "melt, quench and vibrations of the glass with PET-MAD, 6 runs (114 atoms): 1,550 to 1,658 s each on 4 vCPUs (AMD EPYC).", "r²SCAN relaxation of the glass in our DFT code, 6 runs (114 atoms): 339 to 932 s each on 16 vCPUs (AMD EPYC).", "levels of the glass in our DFT code, once with HSE06 and twice with dielectric-dependent PBE0, 6 runs (114 atoms): 404 to 827 s each on 16 vCPUs (AMD EPYC, Intel Xeon).", "melt and quench of the film with PET-MAD, 16 runs (146 atoms): 1,194 to 2,770 s each on 4 vCPUs (AMD EPYC, Intel Xeon).", "relaxation of the sheet on the film with PET-MAD and D3, 16 runs (182 atoms): 185 to 622 s each on 4 vCPUs (AMD EPYC, Intel Xeon).", "r²SCAN+rVV10 relaxation of the stack in our DFT code, 16 runs (182 atoms): 108 to 421 s each on 16 vCPUs (AMD EPYC, Intel Xeon)."]}